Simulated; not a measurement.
{"formula": "TiCo6Ge6", "space_group": "P6/mmm", "property": "altermagnetism and spin splitting", "method": {"name": "r²SCAN", "program": "dft", "known_error": "Its classing of a given order agreed with a second analysis for all 137 antiferromagnets in our tests, so it is as sure as the calculated order and structure."}, "notes": ["The remaining notes are on the crystal's structure and ground state.", "r²SCAN puts the magnetic metals Cr, Fe and Co too low in energy beside many of their compounds, so one that has been made can seem unstable, most of all where that element is among its competing phases.", "r²SCAN can give a metal moments that are too large, or that the real one lacks, and can choose the wrong order."], "caution": "The crystal's structure or ground state is in some doubt; see the notes after the results.", "structure": {"cell": {"a": 4.973, "c": 7.639}, "sites": [["Ti", "1a", 0, 0, 0], ["Co", "6i", 0.5, 0, 0.2489], ["Ge", "2c", "1/3", "2/3", 0], ["Ge", "2d", "1/3", "2/3", 0.5], ["Ge", "2e", 0, 0, 0.335]], "relaxed_in": "r²SCAN", "starting_structure": "a calculated one from the Materials Project"}, "values": {"is_altermagnet": false, "largest_spin_moment_within_a_sphere_μB": 0.57}, "ground_state": {"method": "r²SCAN", "program": "dft", "energy_above_hull_meV_per_atom": 76, "magnetic_order": "antiferromagnetic", "kind_of_order_is_decided_in_this_method": false}, "notes_on_the_results": {"notes": ["In the calculated order, spins are parallel out to 4.97 Å, and opposed in all of the Ti–Ti pairs at 7.64 Å and in none at 8.61 Å. The real crystal's pattern can be another.", "It isn't an altermagnet, since a translation takes one spin's atoms to the other's, which makes the two spins' bands the same at every k-point. None of the orders that were searched is one.", "The remaining notes are on the crystal's structure and ground state.", "The magnetic order is undecided, since the lowest states are too close to rank with confidence."]}}